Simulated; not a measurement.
{"stack_from_the_bottom_up": "Cu(111) | about 7.5 F atoms per nm² | Cu(111)", "subject": "The electrical resistance and the adhesion of a join that holds foreign atoms, such as an etch, a precursor or the air leaves, as at the floor of a via in a chip's wiring.", "series": ["Conductors on both sides of about 7.5 F atoms per nm² (what changes is the conductor)", "Cu(111) | about 7.5 F atoms per nm² | another conductor (what changes is that conductor, and with it the match of the lattices)", "F between two crystals of Cu(111) (what changes is its amount)", "About 7.5 foreign atoms per nm² between two crystals of Cu(111) (what changes is their element)"], "method": {"structure": "Plane-wave PAW r²SCAN in our DFT code, at 0 K, with a smooth cutoff centred on 570 eV and no spin–orbit coupling. The slab has 120 atoms and 66 Å², with vacuum beyond it and a dipole correction. Its crystals share one plane lattice, at which each bulk was relaxed along the normal. Each lead's outer planes keep that bulk's spacing, and the upper ones move as one block. The rest was relaxed with 12 k-points in the plane and 0.2 eV of Gaussian smearing, without spin.", "search": "The learned potentials PET-MAD-XS and PET-MAD proposed forms, in 1,890 relaxations and short anneals. Those varied each crystal's translation and twin, the foreign atoms' places, and the number of each lead's atoms at its face (by whole formula units), which come from or go to its bulk. 4 of 4 independent searches ended within 0.01 J/m² of PET-MAD's lowest. r²SCAN relaxed 13 forms, and the lowest that kept both leads' crystals whole is given. The faces, their orientation and the repeat were chosen, and the foreign atoms were kept at the join and from forming a gas's molecules, so their loss wasn't tried.", "resistance": "Landauer transmission at zero bias between two semi-infinite perfect crystals, from plane-wave PAW DFT in our DFT code, in r²SCAN, PBEsol and LAK (the meta-GGA of Lebeda, Aschebrock and Kümmel), all on one structure. The junction's potential comes from a slab of 240 atoms, with about 15 Å or more of each crystal, k-points that span 38 Å or more, a Gaussian smearing of 0.1 eV and no search for lower electronic states. Each crystal's potential comes from a bulk run of its own. The plane waves fade out smoothly around 570 eV in r²SCAN, 510 eV in PBEsol and 570 eV in LAK. The conductance per area, G, is averaged over the electrons' energies at 300 K, with the atoms at rest, and is summed over 74 inequivalent k-points in r²SCAN, on a fixed mesh of 12×12. With G₁ and G₂ the perfect crystals' ballistic conductances, the specific resistance is 1/G − (1/G₁ + 1/G₂)/2, a formula that takes the arriving electrons' directions to be randomised. 1 fΩ m² is 10⁻¹⁵ Ω m².", "adhesion": "The work of separation is the least that was found for a cut at the join, with the foreign atoms free to take any place on either face, so a fast crack may need more. The leads' atoms only relax after each such move, though that can rebuild a face. None comes from or goes to the bulk on parting, so the faces keep any vacancies of the join. The potentials relaxed 816 partings, and r²SCAN their best 6. Those came from two independent searches, whose works differed by 0.03 J/m² (2.2%). They tried other places for the foreign atoms only in cuts that ran among them or within about a plane of the nearest, though then from any depth, and only relaxed the other cuts. Each half keeps the stack's plane lattice, and was shaken and relaxed by r²SCAN, with no other search for reconstructions. The energies are single points with 28 k-points and 0.15 eV of smearing, extrapolated to none, each with a search for lower electronic states, which tries other magnetic orders in r²SCAN only. PBEsol and RPBE use r²SCAN's structures, scaled evenly to their own mean volume of the two leads."}, "checks_and_errors": {"resistance": "This method missed its lab check. On sharp joins of 27 pairs of elemental metals, the main method differed from the resistances measured in cold, mostly sputtered multilayers by a factor of 1.8 on average, with 16 too high, and several off by over threefold. A magnet counted by a quarter of the sum of its two spins' resistances. Without the 4 pairs that mix most in those samples the mean factor was 1.6. Where two pairs' measurements differ by over 75%, it ordered them rightly 83% of the time. Through a layer of h-BN it was many orders of magnitude under the one measurement, whose transferred sheet may not have been in clean contact. We found no usable measurement for a conducting liner, a residue or a compound's join. As a second code, SIESTA with TBtrans repeated 88 of our smaller junctions in PBEsol, on the same structures and by the same formula. Of those, 53 had a liner or residue, and 81 were drawn at random. It gave no result on 2 more. It hadn't finished 2 more. Our DFT code's whole resistance differed from SIESTA's by a median 1.9%, and by at most 17%.", "adhesion": "Works of adhesion missed our lab check, on 12 similar pairs, nearly all with Cu. Clean cells at 0 K differed from the measurements, most of which were made hot, by 99% of their size on average (10 too high).", "our_tests_of_these_stacks": "In 12 stacks, longer leads with refined k-points moved the resistance by under 4%, but by 9% through graphene. In eight, denser k-points moved the work by under 1%. The structure is far less sure. Nearly tied forms have differed twofold in resistance. In ten such joins a repeat of 1.6 to 2 times the area, with nearly the same amount, changed the resistance by a median 11% and by up to 33%. It changed the work by a median 11% and by up to 43%, except that the weakest join's doubled. Those changes include any misses of the searches. In 12 drawn at random, a search of twice the effort from another seed ended over 0.01 J/m² lower twice and higher twice, by up to 0.09 J/m² (about 4% of a typical work). ", "limits": "A join with foreign atoms is in the lowest form that was found with the conductors' faces free to rearrange, and not as a process would leave it. Leads of one conductor are aligned or twinned, so their clean join has no ordinary grain boundary and little or no resistance, whereas two conductors' has its own. The repeat is too small for wide islands. Semilocal functionals can make an oxide or a halide conduct too well."}, "layers_in_r²SCAN": {"lower Cu": {"crystal": "fcc", "surface_cells": 12, "principal_strains_in_the_plane_percent": [0.0, 0.0], "strain_along_the_normal_percent": 0.0}, "F": {"atoms": {"F": 5}, "atoms_per_nm2": 7.5, "range_of_their_heights_A": 0.02}, "upper Cu": {"crystal": "fcc", "surface_cells": 12, "principal_strains_in_the_plane_percent": [0.0, 0.0], "strain_along_the_normal_percent": 0.0, "least_angle_between_its_closest_rows_and_those_of_the_crystal_below_deg": 0, "orientation": "the lower lead's, turned by 180° about the normal"}, "the_conductor's_atoms_at_the_join_beyond_two_perfect_faces": -5}, "resistance": {"by_method": {"r²SCAN": {"specific_resistance_fOhm_m2": 1.11, "conductance_per_fOhm_m2": 0.4979, "perfect_crystal's_ballistic_conductance_per_fOhm_m2": 1.12, "percent_of_channels_reflected": 55.4, "change_in_the_resistance_on_every_other_k_point_percent": 1.8}, "PBEsol": {"specific_resistance_fOhm_m2": 1.05, "conductance_per_fOhm_m2": 0.5123, "perfect_crystal's_ballistic_conductance_per_fOhm_m2": 1.11, "percent_of_channels_reflected": 54.0, "change_in_the_resistance_on_every_other_k_point_percent": 2.0}, "LAK": {"specific_resistance_fOhm_m2": 1.14, "conductance_per_fOhm_m2": 0.4906, "perfect_crystal's_ballistic_conductance_per_fOhm_m2": 1.12, "percent_of_channels_reflected": 56.1, "change_in_the_resistance_on_every_other_k_point_percent": 1.2}}, "range_across_methods_as_percent_of_their_mean": 8.0, "what_it_adds_to_a_via_of_10_by_10_nm_in_r²SCAN_ohm": 11.1}, "adhesion": {"the weakest cut": {"work_of_separation_J_m2": {"r²SCAN": 1.47, "PBEsol": 1.47, "RPBE": 0.62}, "F_atoms_on_each_half": {"lower": 3, "upper": 2}, "outer_layers_of_each_relaxed_half_ending_at_its_face": {"lower": "12 Cu / 7 Cu / 3 F", "upper": "12 Cu / 12 Cu / 2 F"}, "work_functions_of_the_parted_faces_in_r²SCAN_eV": {"lower half": 5.9, "upper half": 5.29}}}, "the_last_work_in_two_codes_by_r²SCAN_on_the_relaxation's_k_points_J_m2": {"VASP": 1.5, "our DFT code": 1.51}, "other_low_forms": [{"upper_lead's_orientation": "turned by 180° about the normal from the given form's", "r²SCAN_energy_over_the_given_form_J_m2": 0.002, "r²SCAN_specific_resistance_fOhm_m2": 1.11}, {"r²SCAN_energy_over_the_given_form_J_m2": 0.023, "r²SCAN_specific_resistance_fOhm_m2": 1.12}], "bonds_and_charges_in_r²SCAN": {"F": {"its_atoms": {"F": {"atoms": 5, "mean_bader_charge_e": -0.72}}, "their_neighbours": {"F-F": {"shortest_A": 2.46}, "F-Cu": {"shortest_A": 1.91, "within_2.27_A": {"for_each_atom": 3.0, "mean_A": 2.08}}}, "the_leads'_atoms_within_its_range_of_heights": {"Cu": {"atoms": 2, "mean_bader_charge_e": 0.25}}, "the_leads'_atoms_that_it_touches_beyond_that_range": {"Cu": {"atoms": 13, "mean_bader_charge_e": 0.2}}}, "the leads' deeper relaxed planes": {"lower Cu": {"Cu": {"atoms": 24, "mean_bader_charge_e": 0.01}}, "upper Cu": {"Cu": {"atoms": 19, "mean_bader_charge_e": 0.01}}}, "net_bader_charge_e_per_nm2": {"F": -5.4}}, "notes": ["From the bottom up, the repeat's layers of atoms around the F are 12 Cu / 12 Cu / 7 Cu + 5 F / 12 Cu / 12 Cu, with 2.0, 2.1, 2.1 and 2.0 Å between their mean heights. The plane there that the fewest bonds between the leads' atoms cross has 57% as many as in the lower crystal, counting a bond as fading from 2.6 to 2.91 Å.", "On parting, 1 Cu of the leads moved by over 1 Å (up to 2.7), and the work includes whatever that rebuilding gains."], "structure": {"about": "The relaxed slab. Its first 24 atoms and its next 24 are perfect crystal, which the lower and the upper lead continue.", "cell_A": [[8.7591, 0.0, 0.0], [-4.3796, 7.5856, 0.0], [0.0, 0.0, 32.0]], "atoms_A": [["Cu", -2.92, 5.057, 8.565], ["Cu", 1.46, 0.0, 8.565], ["Cu", 1.46, 2.529, 8.565], ["Cu", 1.46, 5.057, 8.565], ["Cu", 5.839, 0.0, 8.565], ["Cu", 5.839, 2.529, 8.565], ["Cu", -0.73, 3.793, 8.565], ["Cu", -0.73, 6.321, 8.565], ["Cu", 3.65, 1.264, 8.565], ["Cu", 3.65, 3.793, 8.565], ["Cu", 3.65, 6.321, 8.565], ["Cu", -0.73, 1.264, 8.565], ["Cu", -3.65, 6.321, 6.5], ["Cu", 0.73, 1.264, 6.5], ["Cu", 0.73, 3.793, 6.5], ["Cu", 0.73, 6.321, 6.5], ["Cu", 5.109, 1.264, 6.5], ["Cu", 5.109, 3.793, 6.5], ["Cu", -1.46, 5.057, 6.5], ["Cu", 2.92, 0.0, 6.5], ["Cu", 2.92, 2.529, 6.5], ["Cu", 2.92, 5.057, 6.5], ["Cu", 7.299, 0.0, 6.5], ["Cu", -1.46, 2.529, 6.5], ["Cu", 6.563, 1.271, 22.996], ["Cu", 2.184, 6.328, 22.996], ["Cu", 2.184, 3.8, 22.996], ["Cu", 2.184, 1.271, 22.996], ["Cu", -2.196, 6.328, 22.996], ["Cu", -2.196, 3.8, 22.996], ["Cu", 4.373, 2.536, 22.996], ["Cu", 4.373, 0.007, 22.996], ["Cu", -0.006, 5.064, 22.996], ["Cu", -0.006, 2.536, 22.996], ["Cu", -0.006, 0.007, 22.996], ["Cu", 4.373, 5.064, 22.996], ["Cu", 5.833, 2.536, 25.061], ["Cu", 5.833, 0.007, 25.061], ["Cu", 1.454, 5.064, 25.061], ["Cu", 1.454, 2.536, 25.061], ["Cu", 1.454, 0.007, 25.061], ["Cu", -2.926, 5.064, 25.061], ["Cu", 3.643, 3.8, 25.061], ["Cu", 3.643, 1.271, 25.061], ["Cu", -0.736, 6.328, 25.061], ["Cu", -0.736, 3.8, 25.061], ["Cu", -0.736, 1.271, 25.061], ["Cu", 3.643, 6.328, 25.061], ["Cu", 7.998, 1.258, 14.707], ["Cu", -0.726, 3.779, 14.757], ["Cu", -0.681, 6.314, 14.738], ["Cu", 3.664, 1.253, 14.737], ["Cu", 3.693, 3.811, 14.71], ["Cu", 3.662, 6.359, 14.725], ["Cu", -2.917, 7.551, 14.684], ["Cu", 1.464, 2.489, 14.849], ["Cu", 1.513, 5.037, 14.758], ["Cu", 5.875, 0.031, 14.7], ["Cu", 5.831, 2.535, 14.734], ["Cu", -2.915, 5.091, 14.726], ["Cu", -1.451, 2.542, 12.686], ["Cu", -1.438, 5.052, 12.703], ["Cu", -1.432, 7.575, 12.691], ["Cu", 2.916, 2.524, 12.73], ["Cu", 2.938, 5.063, 12.684], ["Cu", 7.319, 0.006, 12.636], ["Cu", 0.745, 1.272, 12.706], ["Cu", 0.75, 3.779, 12.75], ["Cu", 0.76, 6.308, 12.705], ["Cu", 5.112, 1.268, 12.675], ["Cu", 5.124, 3.801, 12.658], ["Cu", -3.642, 6.32, 12.642], ["Cu", -2.18, 3.796, 10.617], ["Cu", -2.173, 6.318, 10.622], ["Cu", 2.2, 1.262, 10.633], ["Cu", 2.192, 3.787, 10.641], ["Cu", 2.194, 6.319, 10.614], ["Cu", 6.572, 1.273, 10.617], ["Cu", 0.012, 2.534, 10.632], ["Cu", 0.013, 5.049, 10.637], ["Cu", 0.011, 7.576, 10.622], ["Cu", 4.375, 2.527, 10.625], ["Cu", 4.38, 5.056, 10.607], ["Cu", 0.014, 0.01, 10.608], ["Cu", 2.209, 6.528, 16.819], ["Cu", -2.2, 6.436, 16.816], ["Cu", 6.357, 3.842, 16.816], ["Cu", 4.392, 5.198, 16.819], ["Cu", 4.354, 2.688, 16.82], ["Cu", 6.553, 1.328, 16.819], ["Cu", 3.662, 6.363, 18.903], ["Cu", 3.692, 3.818, 18.921], ["Cu", 3.664, 1.261, 18.892], ["Cu", -0.677, 6.319, 18.888], ["Cu", -0.72, 3.787, 18.876], ["Cu", 8.003, 1.266, 18.924], ["Cu", 5.874, 0.037, 18.931], ["Cu", 1.512, 5.044, 18.876], ["Cu", 1.467, 2.498, 18.793], ["Cu", -2.912, 7.559, 18.944], ["Cu", -2.909, 5.097, 18.903], ["Cu", 5.835, 2.542, 18.898], ["Cu", 7.311, 0.013, 20.98], ["Cu", 2.928, 5.069, 20.942], ["Cu", 2.909, 2.532, 20.904], ["Cu", 2.938, -0.001, 20.937], ["Cu", -1.444, 5.061, 20.926], ["Cu", -1.456, 2.549, 20.942], ["Cu", 5.103, 1.276, 20.949], ["Cu", 0.748, 6.317, 20.925], ["Cu", 0.744, 3.789, 20.891], ["Cu", 0.738, 1.279, 20.925], ["Cu", -3.65, 6.327, 20.975], ["Cu", 5.118, 3.807, 20.964], ["F", 1.049, 1.912, 16.816], ["F", 3.345, 1.019, 16.807], ["F", 1.928, 4.521, 16.8], ["F", -0.105, 6.33, 16.8], ["F", -0.488, 3.835, 16.81], ["Cu", 0.029, 0.107, 16.816]]}, "run_times": ["r²SCAN relaxation of a bulk crystal, in our DFT code (1 atoms): 6 s on 8 vCPUs (AMD EPYC).", "r²SCAN relaxation of the bulk crystals on their common plane lattice, in our DFT code (1 atoms): 7 s on 16 vCPUs (AMD EPYC).", "search for the stack's forms with the learned potentials PET-MAD-XS and PET-MAD, 4 runs (120 atoms): 3,243 to 4,592 s each on 16 vCPUs (AMD EPYC, Intel Xeon).", "r²SCAN relaxation of the stack, in our DFT code, 12 runs (119 to 125 atoms): 18 to 24 s each on one H200.", "r²SCAN single point of a strained bulk crystal, in our DFT code (1 atoms): 14 s on 16 vCPUs (AMD EPYC).", "r²SCAN relaxation of the stack, in our DFT code (119 atoms): 18 s on one H100.", "r²SCAN single point, in our DFT code, 5 runs (50 to 120 atoms): 28 to 61 s each on one H200.", "search for the weakest cut with the learned potentials PET-MAD-XS and PET-MAD, 2 runs (120 atoms): 244 to 274 s each on 16 vCPUs (Intel Xeon).", "r²SCAN relaxation of one of the parted halves, in our DFT code, 11 runs (49 to 71 atoms): 9 to 17 s each on one H200.", "r²SCAN relaxation of one of the parted halves, in our DFT code (58 atoms): 12 s on one H100.", "PBEsol relaxation of a bulk crystal, in our DFT code (1 atoms): 5 s on 8 vCPUs (AMD EPYC).", "PBEsol single point, in our DFT code, 2 runs (50 to 70 atoms): 332 to 503 s each on 16 vCPUs (AMD EPYC).", "RPBE relaxation of a bulk crystal, in our DFT code (1 atoms): 5 s on 8 vCPUs (AMD EPYC).", "RPBE single point, in our DFT code, 2 runs (50 to 70 atoms): 383 to 530 s each on 16 vCPUs (AMD EPYC).", "PBEsol single point, in our DFT code (120 atoms): 30 s on one H200.", "RPBE single point, in our DFT code (120 atoms): 32 s on one H200.", "r²SCAN transmission in our DFT code (240 atoms): 120 s on one H200.", "PBEsol transmission in our DFT code (240 atoms): 93 s on one H200.", "LAK transmission in our DFT code (240 atoms): 121 s on one H200.", "r²SCAN transmission in our DFT code, 2 runs (240 atoms): 130 to 134 s each on one H100."]}